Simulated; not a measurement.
{"formula": "Ca3(BO3)2", "space_group": "R-3c", "property": "point defect", "of": {"defect": "O vacancy"}, "method": {"name": "r²SCAN supercell at one k-point, searched from several starting structures in PBEsol, corrected for its size, and set against HSE06's band edges", "program": "VASP 6.6.1, with our DFT code for the band edges and the permittivity, and pydefect 0.10.1 for the correction", "known_error": "Seven anion vacancies' levels were 0.6 eV from measured ones on average; formation energies were 0.5 eV off for Schottky and Frenkel pairs, nearly all in halides, and a like calculation of neutral oxygen vacancies was 0.8 eV off."}, "notes": ["Charges from +2 to −2 were calculated, in a supercell of 88 atoms whose images lie 10.7 Å apart. There, at one mean-value k-point, away from Γ, VASP relaxed nine defect structures with PBEsol, and then, with r²SCAN, the best at each charge that the defect held. A relaxation stops, often at its first step in the second functional, once it is predicted to gain under 4 meV more in the first or 8 meV in the second, and that gain is counted. One that runs out of steps may have up to 50 meV left. The size correction (after Kumagai and Oba) uses a static permittivity of 9.1 to 12.4 by axis.", "The remaining notes are on the crystal's structure and ground state.", "The gap in r²SCAN is typically 20 to 30% too narrow, by our tests."], "caution": "Some of these results are doubtful; see the notes after them.", "structure": {"cell": {"a": 8.624, "c": 11.773}, "sites": [["Ca", "18e", 0.3586, 0, 0.25], ["B", "12c", 0, 0, 0.1174], ["O", "36f", 0.0129, 0.1663, 0.385]], "relaxed_in": "r²SCAN", "starting_structure": "a measured one from the Crystallography Open Database"}, "values": {"stable_charges": null, "transition_levels": null, "formation_energy_with_fermi_level_at_valence_band_top_eV": null, "formation_energy_with_fermi_level_in_mid_gap_eV": null}, "ground_state": {"method": "r²SCAN", "program": "our DFT code", "energy_above_hull_meV_per_atom": 0, "magnetic_order": "none"}, "notes_on_the_results": {"notes": ["The band edges are HSE06's, by our DFT code, 6.8 eV apart. Aligned by the mean electrostatic potential, HSE06's valence-band top lies 0.81 eV below r²SCAN's, and its conduction-band bottom 0.28 eV above r²SCAN's, whose gap is 5.66 eV with the supercell's settings. Unless it is said below, a deep level stays put while those edges move, so its depth changes by that edge's shift.", "The defect's levels aren't settled, since at a charge of +1 a run didn't finish or didn't settle.", "The study goes on without counting those runs of the defect, so none of the numbers below is settled. As the Fermi level rises through the gap, the defect's charge goes from +2 to +1, then 0, then −1, then −2. (+2/+1) lies 2.98 eV above the valence-band top and 3.77 eV below the conduction-band bottom. (+1/0) lies 3.50 eV above the valence-band top and 3.26 eV below the conduction-band bottom. (0/−1) lies 5.85 eV above the valence-band top and 0.90 eV below the conduction-band bottom. (−1/−2) lies 6.03 eV above the valence-band top and 0.73 eV below the conduction-band bottom.", "At a charge of +2, its nearest B (at first 1.38 Å away) moves about 0.3 Å outwards. At a charge of +1, with one unpaired electron and 45% of the atoms' spin on one B, its nearest B (at first 1.38 Å away) moves about 0.05 Å outwards. At a charge of 0, its nearest B (at first 1.38 Å away) moves about 0.1 Å inwards. At a charge of −1, with one unpaired electron and 80% of the atoms' spin on two B, four Ca and two O, its nearest B (at first 1.38 Å away) moves about 0.35 Å outwards. At a charge of −2, its nearest B (at first 1.38 Å away) moves about 0.2 Å outwards.", "Formation energy, not settled: 1.67 eV with the Fermi level in mid-gap (−4.69 eV at the valence-band top and 0.16 eV at the conduction-band bottom), under the conditions of growth that favour the defect most, with a chemical potential, counted from the element at 0 K, of −4.90 eV for O, in equilibrium with solid CaO from the Materials Project and solid CaB₆ from the Materials Project. Under the conditions that favour it least, it costs 3.80 eV more. Where the energy is below zero, the defect would form until it had moved the Fermi level.", "At a charge of 0 the defect can capture a hole from the valence-band top, which frees 3.50 eV. Its luminescence isn't settled, since its levels aren't, so these numbers are only for information. The atoms then move, by 2.5 amu^½ Å in mass-weighted distance, and give 1.39 eV to phonons, so the emission peaks at 2.11 eV. Of that relaxation, 0.45 eV is the correction for the cell's size, mostly for the ions' polarisation beyond it. The motion and its forces are only those within the cell. By the forces that set off that motion, the phonons' mean energy is 90 meV, and so the Huang–Rhys factor is 15. That makes the band 0.83 eV wide at half its height in the cold, and 0.86 eV at 300 K. The two states' parabolas cross 0.80 eV up, which is the classical barrier to capture without light. Any error in HSE06's gap passes into these energies.", "At a charge of +1 at least one starting structure didn't settle, or rearranged the whole cell, and is left out.", "The remaining notes are on the crystal's structure and ground state.", "Learned potentials relaxed some other structures of this formula and put them higher, and DFT didn't calculate them, so one may still be lower."]}, "run_times": {"this_property": ["Our DFT code, r²SCAN single point (22 atoms, 50 k-points): 4 s on 4 vCPUs (AMD EPYC 9R45).", "Our DFT code, HSE06 single point with band energies (22 atoms, 3×3×3 k-mesh, bands at 1 k-point): 49 s on 16 vCPUs (AMD EPYC).", "Our DFT code, r²SCAN single point with band energies (22 atoms, 108 k-points, bands at 4 k-points): 10 s on 4 vCPUs (AMD EPYC).", "Our DFT code, r²SCAN DFPT Γ-point phonons, permittivity and Born charges with their ground state (22 atoms, 50 k-points, further k-points of its own for the field's response): 35 s on 16 vCPUs (AMD EPYC).", "pydefect, finite-size charge corrections, 13 runs: 2 to 3 s each on 4 vCPUs (AMD EPYC), summing to 36 s.", "Its runs, timed or not, include those on the perfect crystal, and any on an element, but not those behind its hull of competing phases."]}}